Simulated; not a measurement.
{"formula": "Rh6SiB2", "space_group": "Immm", "property": "optical response and colour of a metal", "method": {"name": "r²SCAN", "program": "dft", "known_error": "In our tests on 21 metals, its reflectance near 633 nm missed the measured one by 4 percentage points in the median, but by 19 to 28 in copper, TiN and AuAl₂, and in an earlier test by 38 in VN."}, "notes": ["The spectrum is that of independent particles, without local fields or spin–orbit coupling. The free electrons' damping isn't calculated, but taken as 0.1 eV. The transitions between bands are smeared by 0.1 eV, and their lifetimes, which would smooth peaks and dips, are left out.", "A reflectance is a flat surface's at normal incidence, and the colour is that of its mirror reflection in daylight. They and ε are means over polarisations. The film is free-standing and has that mean ε, and the sunlight is AM1.5G. The sphere is far smaller than the wavelength, and a value for a range is a mean over photon energy.", "The lowest plasmon is taken as the first energy at which ε₁ rises through zero with an ε₂ under 2, or under 5 if that zero is sharp. The strongest peak of energy loss can lie far higher. Over 8 eV ε₁ often grazes zero, so the plasmon can be many eV wide, and another zero could have counted. Its energy hasn't been tested against measurement."], "structure": {"cell": {"a": 7.156, "b": 7.385, "c": 8.028}, "sites": [["Rh", "8l", 0, 0.189, 0.2364], ["Rh", "8m", 0.3136, 0, 0.3222], ["Rh", "8n", 0.2904, 0.187, 0], ["Si", "2a", 0, 0, 0], ["Si", "2c", 0.5, 0.5, 0], ["B", "4g", 0, 0.3563, 0], ["B", "4j", 0.5, 0, 0.1149]], "relaxed_in": "r²SCAN", "starting_structure": "a calculated one from the Alexandria database"}, "values": {"unscreened_plasma_energy_of_free_electrons_eV": 2.8, "least_unscreened_plasma_energy_over_polarisations_eV": 2.41, "polarisation_of_plasmon_and_onset": "along a", "lowest_plasmon_eV": 20.56, "interband_onset_eV": null, "reflectance_percent": {"450 nm": 58, "550 nm": 57, "633 nm": 57, "650 nm": 57}, "permittivity_at_633_nm": {"ε1": 0.42, "ε2": 25}, "interband_ε2": {"0.5 eV": 109, "0.75 eV": 68, "1 eV": 47, "1.25 eV": 36, "1.5 eV": 30, "2 eV": 24, "3 eV": 18, "5 eV": 7.6}, "colour_CIELAB": {"L*": 80, "a*": 0, "b*": -1, "C*": 1}, "sunlight_absorbed_by_an_opaque_piece_percent": 37, "daylight_through_a_10_nm_film_percent": 17, "width_of_hyperbolic_range_eV": 0.0, "absorption_of_a_small_sphere_in_water_um2_per_um3": {"400 to 700 nm": 12, "700 to 1350 nm": 4.3}, "mean_interband_ε2_from_800_to_2500_nm": 53}, "ground_state": {"method": "r²SCAN", "program": "dft", "energy_above_hull_meV_per_atom": 66, "magnetic_order": "none"}, "notes_on_the_results": {"notes": ["The free electrons' plasma energy is 2.80 eV (3.1 along a, 2.8 along b and 2.4 along c). The plasmon is given for light polarised along a, where the crystal conducts best. That polarisation's ε₁ first rises through zero at 2.23 eV, but with an ε₂ of 20 that is too damped to count as a plasmon. The lowest zero that is sharp, or has little loss, is the plasmon at 20.56 eV.", "For light polarised along a, the ε₂ of the transitions between bands is already over 1 at 0.3 eV, the lowest energy that is looked at, so no onset is given. A clear window, in which it stays under 1 just above the plasmon, is looked for only where the plasmon lies under 5 eV.", "At 633 nm, by axis, ε is −2.9 + 23i along a, −0.64 + 22i along b and 4.8 + 29i along c. Depending on the polarisation, it reflects 58% along a, 56% along b and 57% along c, a contrast of 2 points.", "The absorption of a small sphere of it in water has no strong, clear peak between 0.5 and 5 eV, but rises to 65 μm² per μm³ by 5 eV. The sphere's plasmon needs ε₁ near −3.5 and a small ε₂.", "From 6.61 eV to 8 eV, the highest that is looked at, ε₁ is negative for one polarisation and positive for another, and that is the widest of several such stretches. But to count as hyperbolic it has to be larger in size than ε₂ in both, and no such range is 0.05 eV wide. Within that stretch it comes nearest at 7.48 eV, where ε is −0.97 + 5.3i along a, 1.3 + 5.0i along b and −0.10 + 5.2i along c."]}, "run_times": {"this_property": ["r²SCAN single point with independent-particle optics (18 atoms, 288 k-points, 144-point k-mesh for the optics, 243 bands, k·p interpolation between the k-points): 40 s on 16 vCPUs (Intel Xeon)."]}}